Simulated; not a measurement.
{"formula": "Cs3Tl3CaCl8", "space_group": "R-3m", "property": "Bader charges", "method": {"name": "r²SCAN+rVV10, with Bader's analysis of the density", "program": "our DFT code", "known_error": "In our tests on over 100 crystals, our DFT code's and VASP's mean charges of an element differed by 0.01 e in the median, and by about 0.3 e at most, in perchlorates, where our DFT code's match a calculation with all the electrons."}, "notes": ["A Bader charge is not an oxidation state: in a salt it's usually smaller, and in an alloy it also counts how the atoms share the space.", "Our own script averages the atoms' charges, and gives any maximum of the density on a bond between two like atoms of a non-metal or metalloid to those atoms.", "The values leave out spin–orbit coupling.", "The remaining notes are on the crystal's structure and ground state.", "Without spin–orbit coupling, the gap in r²SCAN+rVV10 of a halide of Tl or Pb is typically about 10% too narrow.", "With spin–orbit coupling a gap in r²SCAN+rVV10 is usually too narrow, so it needn't be nearer the real one than the gap without."], "structure": {"cell": {"a": 9.07, "c": 23.767}, "sites": [["Cs", "9d", 0.5, 0, 0.5], ["Tl", "9e", 0.5, 0, 0], ["Ca", "3a", 0, 0, 0], ["Cl", "6c", 0, 0, 0.2574], ["Cl", "18h", 0.1441, 0.8559, 0.0662]], "relaxed_in": "r²SCAN+rVV10", "starting_structure": "a calculated one from the Alexandria database"}, "values": {"mean_charges_e": {"Cs": 0.86, "Tl": 0.74, "Ca": 1.6, "Cl": -0.8}, "mean_basin_volumes_Å3": {"Cs": 38.2, "Tl": 33.1, "Ca": 13.3, "Cl": 35.0}}, "ground_state": {"method": "r²SCAN+rVV10", "program": "our DFT code", "energy_above_hull_meV_per_atom": 62, "magnetic_order": "none"}, "notes_on_the_results": {"notes": ["The basins leave out 10% of the cell, where the density is under 0.001 electrons per bohr³."]}, "run_times": {"this_property": ["Our DFT code, r²SCAN+rVV10 single point with Bader charges (15 atoms, 4×4×4 k-mesh): 22 s on 4 vCPUs (AMD EPYC)."]}}